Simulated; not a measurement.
{"formula": "Co", "space_group": "P6_3/mmc", "property": "the elastic constants, and the bulk, shear and Young's moduli", "method": {"name": "small strains, starting from the crystal as relaxed in RPBE", "program": "our DFT code", "run_in": "RPBE", "as_run": ["Our DFT code strained the relaxed crystal, in RPBE."], "in_general": "The cell is strained slightly along each independent direction, its atoms are relaxed, and the elastic constants are read from the stresses, in the ground state's own method and magnetic order. The moduli are Hill's means for a dense polycrystal at 0 K. They say how a perfect crystal gives at first, and nothing of when it yields or breaks. Our DFT code, VASP or ABINIT gives the forces and stresses, and our own scripts fit the constants to them. Outside our DFT code they also relax the atoms, and they correct VASP's stress for its cutoff."}, "notes": ["Our DFT code strained the relaxed crystal, in RPBE."], "values": {"bulk_modulus_in_GPa": 195, "shear_modulus_in_GPa": 96, "Young's_modulus_in_GPa": 247}, "structure": {"cell": {"a": 2.517, "c": 4.072}, "sites": [["Co", "2c", "1/3", "2/3", 0.25]], "relaxed_in": "RPBE", "starting_structure": "a measured one from the Crystallography Open Database"}, "notes_on_the_results": {"notes": ["Elastic constants in GPa (atoms relaxed under strains of about 2%, x along a and y in the plane of a and b): C₁₁ = 329, C₁₂ = 157, C₁₃ = 102, C₃₃ = 375, C₄₄ = 87.9.", "A polycrystal, by Hill's mean: bulk modulus 195 GPa, shear modulus 95.7 GPa, Young's modulus 247 GPa, Poisson's ratio 0.29."]}, "run_times": {"this_calculation": ["Our DFT code, RPBE relaxation in a fixed cell for the elastic constants, 5 runs (2 atoms, 20,480 k-points, spin-polarised): from 9 s (1 step) to 89 s (3 steps) on 16 vCPUs, summing to 3.5 min."]}}